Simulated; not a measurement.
{"formula": "Si", "crystal": "Si", "space_group": "Fd-3m", "property": "how much a point defect lowers the lattice thermal conductivity", "of": {"defect": "Pt on Si's site", "site": "8a (0.125, 0.125, 0.125)", "charge": 1, "unpaired_electrons": 1, "guest's_distance_from_that_site_in_r²SCAN_Å": 0.07, "masses_amu": {"Pt": 195.1, "Si": 28.1}, "1e20_per_cm3_as_percent_of_the_atoms": 0.2}, "series": ["Defects on Si's site in Si, at a charge of +1, as scatterers of heat", "Pt on Si's site in Si, at each charge, as a scatterer of heat", "Pt on Si's site in different crystals, at a charge of +1, as a scatterer of heat"], "method": {"programs": "VASP 6.6.1 for the forces, phono3py 4.13 for three-phonon scattering and the Boltzmann equation, FourPhonon 1.3 for four-phonon scattering, and our own scripts for the sum over the three lowest branches, isotope scattering (by Tamura's formula), relaxations, force constants and T-matrix", "steps": ["The defect's spin and starting structure were taken from a separate search of ours in VASP, among several structures. By that search's energies in r²SCAN, set against HSE06's band edges, this is its stable charge for Fermi levels from 0.03 to 0.46 eV above the valence-band top, in a gap of 1.14 eV.", "It was relaxed in r²SCAN in supercells of 64 and 216 sites, and from r²SCAN's structure in HSE06 and in PBEsol in 64, each at that method's own lattice constants, in a uniform background charge, with its spin held. Since one k-point can distort a defect in the small supercell, r²SCAN relaxed it there with 4 symmetric ones, and the force that one alone then leaves was taken out of the other two methods' relaxations. Its distances and stretching constants are given for the large supercell in r²SCAN, and for the small one in the other two. ", "In each of those, force constants were calculated for the guest and its first neighbours, and for any far-moved or spin-bearing atoms and their neighbours, by moves of ±0.02 Å, with symmetry used for equivalent atoms. In r²SCAN's small supercell that was done for the nearest 17 atoms, out to about the second neighbours, and every method takes the outer ones' part from there. HSE06 and PBEsol take the change from the small supercell to the large one from r²SCAN. Further out, to about 11 Å, the change in the force constants comes from the defect's strain and the pure crystal's third-order constants.", "Each phonon's rate of scattering is the T-matrix's, which holds to all orders for one defect in an endless crystal (after Mingo and others, 2010). It's averaged over the defect's orientations, multiplied by the concentration, and added to the phonon's other rates. A rate that is given for a frequency is a weighted mean over the phonons within about 12% of it, each scaled to it as the fourth power (or within about 20% and as the square, for the pure crystal's). So near a sharp resonance it can be far from the rate at that very frequency. Mass and bonds interfere, so their separate parts don't add up to the whole. A resonance here is a frequency at which one scattering channel's phase shift rises through an odd multiple of π/2, where that channel scatters as strongly as it can. It may be sharp or very broad, and is counted only if the shift goes on by at least 0.1π before it falls back. The shifts are found with the crystal's spectrum smoothed over about 0.2% of its highest frequency, so a resonance that needs a sharper feature of that spectrum, such as a flat band's edge, isn't counted. In 200 tests on coarser grids of frequencies and wavevectors, 96% gave the same result within 3%. In the others the lowest resonance moved by up to 60%, or was found on only one grid.", "The pure crystal was relaxed in each method, at 0 K and with no thermal expansion. HSE06's was relaxed in r²SCAN with the hybrid's change in the forces and stress added, as found in a supercell of 64 atoms.", "Its harmonic force constants come from moving each atom by ±0.02 Å, in r²SCAN in a supercell of 216 atoms. HSE06's and PBEsol's are those, plus the method's own difference from r²SCAN in 64 atoms. Each supercell has one k-point, away from Γ, and a cutoff of 420 eV.", "Its third- and fourth-order constants were fitted to the forces in small, randomly shaken supercells, in r²SCAN and in PBEsol. HSE06 has no fit of its own. It takes r²SCAN's, with the third order multiplied by 1.02, the ratio of the two methods' cubic forces in one shaken supercell.", "The conductivity is the lattice's alone, with three-phonon, four-phonon and natural isotope scattering, and is a mean over directions unless one is named. Relaxation times were summed over a mesh of 29,791 wavevectors, except in the three lowest branches, which our own script summed over 6,000 distinct ones that crowd towards Γ. There the three- and four-phonon rates are interpolated, with the three-phonon ones near Γ calculated on meshes two and four times as fine. For longer waves than were calculated, both are taken to fall as the square of the frequency. What the full solution of the Boltzmann equation adds to the relaxation times' result was taken from a mesh of 9,261 wavevectors, and the tunnelling between branches was added."], "known_error": "This method missed our pass mark against measurements at 300 K. For 11 impurities that give few free carriers, r²SCAN's added thermal resistivity is typically off by a factor of 1.6, either way, where the mark was 1.5. The worst three are off by 2.5 to 3, and the conductivity itself typically by 22%. Of 21 pairs of their samples that differ clearly, 15 are in the right order. A twelfth impurity gave no result. It's much worse for dopants that give free carriers. For five in Si, 3C-SiC and GaN, the measured added resistivity is typically four times r²SCAN's, and can be far more, probably because the carriers' own scattering is left out. So these values aren't those of a crystal with that many free carriers. The change in the force constants is cut off beyond the nearest atoms, in every method alike. Against r²SCAN's own forces for a frozen sound wave, on ten dopants, that put the bonds' part of the scattering off by about 10% in the middle of the acoustic band, and by a typical factor of 1.5 (2.7 at worst) at the lowest frequencies tested, either way. Against published calculations of 12 defects, r²SCAN's added resistivity is within 40% for nine. For three shallow dopants it's about two to four times smaller than theirs, which we haven't explained."}, "results": {"r²SCAN": {"mean_conductivity_at_300_K_without_free_carriers_W_per_m_K": {"pure": 159, "1e17 per cm³": 155, "1e18 per cm³": 139, "1e19 per cm³": 97.6, "1e20 per cm³": 39.9, "1e21 per cm³": 9.81}, "defects_per_cm3_that_lower_it_by": {"a tenth": 7.1e+17, "half": 2.1e+19}, "with_1e20_defects_per_cm3": {"fall_at_300_K_percent": 75, "added_thermal_resistivity_at_300_K_m_K_per_kW": 19, "conductivity_at_300_K_with_part_of_the_scattering_W_per_m_K": {"the change of mass alone": 55.4, "the change of the bonds alone": 56.9}, "other_conductivities_W_per_m_K": {"at 200 K": {"pure": 285, "with_defects": 49.3}, "at 400 K": {"pure": 110, "with_defects": 34.3}, "at 600 K": {"pure": 67.1, "with_defects": 26.8}, "with boundaries that limit free paths to 20 nm, at 300 K": {"pure": 17.9, "with_defects": 11.9}, "with boundaries that limit free paths to 100 nm, at 300 K": {"pure": 46.2, "with_defects": 20.3}, "with boundaries that limit free paths to 1000 nm, at 300 K": {"pure": 95.0, "with_defects": 26.6}}, "below_which_half_of_the_heat_is_carried_by_relaxation_times_at_300_K": {"frequency_THz": {"pure": 3.1}, "free_path_nm": {"pure": 370}}, "mean_scattering_rates_of_phonons_at_300_K_per_ns": {"1 THz": {"by_the_defects": 3.9, "by_their_mass_alone": 1.3, "by_their_bonds_alone": 1.8, "in_the_pure_crystal": 0.95}, "1.5 THz": {"by_the_defects": 77, "by_their_mass_alone": 12, "by_their_bonds_alone": 15, "in_the_pure_crystal": 2.5}, "2 THz": {"by_the_defects": 610, "by_their_mass_alone": 140, "by_their_bonds_alone": 130, "in_the_pure_crystal": 5.5}, "3 THz": {"by_the_defects": 290, "by_their_mass_alone": 160, "by_their_bonds_alone": 170, "in_the_pure_crystal": 14}, "4 THz": {"by_the_defects": 140, "by_their_mass_alone": 77, "by_their_bonds_alone": 110, "in_the_pure_crystal": 41}, "6 THz": {"by_the_defects": 130, "by_their_mass_alone": 74, "by_their_bonds_alone": 100, "in_the_pure_crystal": 53}}}, "lowest_resonance": {"frequency_THz": 1.8}, "the_guest's_neighbours": [{"to": "4 Si", "distance_Å": 2.36, "stretching_constant_eV_per_Å2": 7.8}], "Si's_neighbours_in_the_pure_crystal": [{"to": "4 Si", "distance_Å": 2.36, "stretching_constant_eV_per_Å2": 7.8}], "principal_stiffnesses_against_moving_that_atom_alone_eV_per_Å2": {"Pt": [12.9, 12.9, 14.9], "Si in the pure crystal": [13.8, 13.8, 13.8]}}, "HSE06": {"mean_conductivity_at_300_K_without_free_carriers_W_per_m_K": {"pure": 167, "1e17 per cm³": 162, "1e18 per cm³": 141, "1e19 per cm³": 95.4, "1e20 per cm³": 37.9, "1e21 per cm³": 9.01}, "defects_per_cm3_that_lower_it_by": {"a tenth": 4.8e+17, "half": 1.6e+19}, "with_1e20_defects_per_cm3": {"fall_at_300_K_percent": 77, "added_thermal_resistivity_at_300_K_m_K_per_kW": 20, "conductivity_at_300_K_with_part_of_the_scattering_W_per_m_K": {"the change of mass alone": 57.2, "the change of the bonds alone": 52.3}, "other_conductivities_W_per_m_K": {"at 200 K": {"pure": 302, "with_defects": 46.0}, "at 400 K": {"pure": 116, "with_defects": 32.8}, "at 600 K": {"pure": 70.9, "with_defects": 25.9}, "with boundaries that limit free paths to 20 nm, at 300 K": {"pure": 18.1, "with_defects": 12.0}, "with boundaries that limit free paths to 100 nm, at 300 K": {"pure": 46.6, "with_defects": 20.3}, "with boundaries that limit free paths to 1000 nm, at 300 K": {"pure": 97.0, "with_defects": 26.1}}, "below_which_half_of_the_heat_is_carried_by_relaxation_times_at_300_K": {"frequency_THz": {"pure": 3.0}, "free_path_nm": {"pure": 440}}, "mean_scattering_rates_of_phonons_at_300_K_per_ns": {"1 THz": {"by_the_defects": 7.7, "by_their_mass_alone": 1.3, "by_their_bonds_alone": 4.1, "in_the_pure_crystal": 0.88}, "1.5 THz": {"by_the_defects": 610, "by_their_mass_alone": 11, "by_their_bonds_alone": 50, "in_the_pure_crystal": 2.3}, "2 THz": {"by_the_defects": 300, "by_their_mass_alone": 130, "by_their_bonds_alone": 630, "in_the_pure_crystal": 5.0}, "3 THz": {"by_the_defects": 290, "by_their_mass_alone": 150, "by_their_bonds_alone": 100, "in_the_pure_crystal": 13}, "4 THz": {"by_the_defects": 140, "by_their_mass_alone": 76, "by_their_bonds_alone": 110, "in_the_pure_crystal": 39}, "6 THz": {"by_the_defects": 130, "by_their_mass_alone": 73, "by_their_bonds_alone": 110, "in_the_pure_crystal": 56}}}, "lowest_resonance": {"frequency_THz": 1.6}, "the_guest's_neighbours": [{"to": "3 Si", "distance_Å": 2.36, "stretching_constant_eV_per_Å2": 7.2}, {"to": "1 Si", "distance_Å": 2.37, "stretching_constant_eV_per_Å2": 7.7}], "Si's_neighbours_in_the_pure_crystal": [{"to": "4 Si", "distance_Å": 2.35, "stretching_constant_eV_per_Å2": 8.1}], "principal_stiffnesses_against_moving_that_atom_alone_eV_per_Å2": {"Pt": [12.4, 12.4, 14.6], "Si in the pure crystal": [14.3, 14.3, 14.3]}}, "PBEsol": {"mean_conductivity_at_300_K_without_free_carriers_W_per_m_K": {"pure": 127, "1e17 per cm³": 124, "1e18 per cm³": 111, "1e19 per cm³": 78.5, "1e20 per cm³": 34.7, "1e21 per cm³": 8.93}, "defects_per_cm3_that_lower_it_by": {"a tenth": 6.7e+17, "half": 2.2e+19}, "with_1e20_defects_per_cm3": {"fall_at_300_K_percent": 73, "added_thermal_resistivity_at_300_K_m_K_per_kW": 21, "conductivity_at_300_K_with_part_of_the_scattering_W_per_m_K": {"the change of mass alone": 47.6, "the change of the bonds alone": 47.6}, "other_conductivities_W_per_m_K": {"at 200 K": {"pure": 231, "with_defects": 43.8}, "at 400 K": {"pure": 87.3, "with_defects": 29.1}, "at 600 K": {"pure": 52.9, "with_defects": 22.2}, "with boundaries that limit free paths to 20 nm, at 300 K": {"pure": 15.3, "with_defects": 10.5}, "with boundaries that limit free paths to 100 nm, at 300 K": {"pure": 36.2, "with_defects": 17.3}, "with boundaries that limit free paths to 1000 nm, at 300 K": {"pure": 73.1, "with_defects": 22.7}}, "below_which_half_of_the_heat_is_carried_by_relaxation_times_at_300_K": {"frequency_THz": {"pure": 2.6}, "free_path_nm": {"pure": 540}}, "mean_scattering_rates_of_phonons_at_300_K_per_ns": {"1 THz": {"by_the_defects": 5.7, "by_their_mass_alone": 1.7, "by_their_bonds_alone": 2.8, "in_the_pure_crystal": 1.1}, "1.5 THz": {"by_the_defects": 200, "by_their_mass_alone": 19, "by_their_bonds_alone": 28, "in_the_pure_crystal": 2.8}, "2 THz": {"by_the_defects": 470, "by_their_mass_alone": 350, "by_their_bonds_alone": 320, "in_the_pure_crystal": 6.3}, "3 THz": {"by_the_defects": 170, "by_their_mass_alone": 75, "by_their_bonds_alone": 97, "in_the_pure_crystal": 21}, "4 THz": {"by_the_defects": 120, "by_their_mass_alone": 50, "by_their_bonds_alone": 120, "in_the_pure_crystal": 66}, "6 THz": {"by_the_defects": 110, "by_their_mass_alone": 60, "by_their_bonds_alone": 100, "in_the_pure_crystal": 84}}}, "lowest_resonance": {"frequency_THz": 1.7}, "the_guest's_neighbours": [{"to": "1 Si", "distance_Å": 2.34, "stretching_constant_eV_per_Å2": 8.6}, {"to": "3 Si", "distance_Å": 2.35, "stretching_constant_eV_per_Å2": 7.8}], "Si's_neighbours_in_the_pure_crystal": [{"to": "4 Si", "distance_Å": 2.35, "stretching_constant_eV_per_Å2": 7.7}], "principal_stiffnesses_against_moving_that_atom_alone_eV_per_Å2": {"Pt": [13.1, 13.1, 14.9], "Si in the pure crystal": [13.1, 13.1, 13.1]}}}, "agreement": "At 300 K, 1e20 of these defects per cm³ lower the mean conductivity by 75% in r²SCAN, 77% in HSE06 and 73% in PBEsol. So the methods agree closely on the added resistivity, whose largest value is 1.12 times the smallest. Beside that of the Si that it replaces, the guest's mean stiffness is 2% lower in r²SCAN, 8% lower in HSE06 and 4% higher in PBEsol, so they disagree on that change's sign. In every method the changes of mass and of the bonds scatter about equally. The lowest resonance is at 1.8 THz in r²SCAN, 1.6 THz in HSE06 and 1.7 THz in PBEsol.", "structure": {"host": {"cell_in_Å": {"r²SCAN": {"a": 5.44}, "HSE06": {"a": 5.432}, "PBEsol": {"a": 5.436}}, "sites_in_r²SCAN": [["Si", "8a", 0.125, 0.125, 0.125]], "origin_choice": 2, "starting_structure": "a measured one from the Crystallography Open Database"}, "the_guest's_place_in_r²SCAN_as_fractions_of_the_cell": [0.118, 0.132, 0.132], "nearby_atoms_in_r²SCAN_in_Å_from_the_guest_with_x_along_a_and_y_in_the_plane_of_a_and_b": [["Pt", 0.0, 0.0, 0.0], ["Si", 1.4, -1.41, 1.26], ["Si", 1.4, 1.26, -1.4], ["Si", -1.26, -1.4, -1.4], ["Si", -1.37, 1.36, 1.36], ["Si", 0.03, 2.7, 2.7], ["Si", -2.66, -2.74, -0.02], ["Si", -2.7, -0.03, 2.7], ["Si", 2.74, 2.66, -0.02], ["Si", 0.02, 2.66, -2.74], ["Si", -2.66, -0.02, -2.74], ["Si", -2.7, 2.7, -0.03], ["Si", 0.02, -2.74, 2.66], ["Si", 2.74, -0.02, 2.66], ["Si", 0.06, -2.77, -2.77], ["Si", 2.77, -0.06, -2.77], ["Si", 2.77, -2.77, -0.06]]}, "notes": {"on all the methods": ["These values are for this defect alone, spread at random, with no clusters or precipitates. The higher concentrations may be far more than the crystal can dissolve.", "A charged defect comes with free carriers or with other defects that balance its charge, and their own scattering is left out, as is any heat that carriers conduct. For a shallow dopant, the free carriers can scatter more than the dopant does.", "Scattering by the defect's spin, or by its hopping between equivalent distortions, is left out.", "Spin–orbit coupling is left out.", "In r²SCAN, the added resistivity at 1e20 per cm³ changes by 2.7% without the finest mesh of wavevectors, by relaxation times, and by 1% if the second neighbours' own force constants come from the strain alone.", "The pure crystal's own force constants and scattering rates were calculated once beforehand, in 83 core-hours, which the runs below leave out.", "VASP prints its BRMIX warning once in a charged cell's first, rough run, since that starts from neutral atoms' density. That one is harmless."]}, "run_times": ["r²SCAN relaxation in VASP, 2 runs (64 to 216 atoms): 627 to 1,820 s each on 32 vCPUs (AMD EPYC, Intel Xeon).", "r²SCAN relaxation in VASP (64 atoms): 81 s on 16 vCPUs (Intel Xeon).", "r²SCAN force constants in VASP (64 atoms): 1,550 s on 16 vCPUs (AMD EPYC).", "the change in the force constants, and the supercell's stability, 4 runs: 1 to 2 s each on 4 vCPUs (AMD EPYC, Intel Xeon).", "r²SCAN force constants in VASP, 4 runs (216 atoms): 1,776 to 3,250 s each on 32 vCPUs (AMD EPYC, Intel Xeon).", "the T-matrix, and the Boltzmann equation in phono3py, 3 runs: 390 to 443 s each on 16 vCPUs (AMD EPYC).", "the scattering's phase shifts, for any resonances, 3 runs: 81 to 84 s each on 16 vCPUs (AMD EPYC).", "HSE06 relaxation in VASP (64 atoms): 719 s on 16 vCPUs (AMD EPYC).", "HSE06 single point, with the orbitals' phases, in VASP (64 atoms): 328 s on 16 vCPUs (Intel Xeon).", "HSE06 force constants in VASP, 4 runs (64 atoms): 937 to 1,699 s each on 16 vCPUs (AMD EPYC, Intel Xeon).", "PBEsol relaxation in VASP (64 atoms): 96 s on 16 vCPUs (AMD EPYC).", "PBEsol force constants in VASP (64 atoms): 655 s on 16 vCPUs (Intel Xeon)."]}